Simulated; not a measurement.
{"formula": "Rb2Bi(ClO4)5", "space_group": "P-1", "property": "relaxed structure and formation energy", "method": {"name": "r²SCAN", "program": "our DFT code", "known_error": "On oxides and halides in our tests, it missed measured formation enthalpies by 0.07 eV per atom and volumes by 1% on average. Its competing phases and elements may have used any of our builds. Put on one zero, their energies agreed within 0.13 meV per atom in nine of ten, but about one magnetic run in fifty ended in another state."}, "notes": ["A learned potential took the relaxation's first steps, and DFT finished it. No distortion of lower symmetry was looked for, except any that an order of spins or orbitals brings, so the crystal may be unstable against one.", "The values with spin–orbit coupling rest on a further run, with no atom moved. All the others leave it out. In our tests on six compounds, our DFT code and VASP differed by 0.01 eV per atom on average in the coupling's effect on the formation energy.", "The hull is built from a list of measured and predicted phases of these elements, in the same method. Most of those were relaxed by a learned potential and then loosely by DFT, which in a few left the potential's cell as it was.", "Without spin–orbit coupling, which lowers free atoms of Tl, Pb, Bi and Po, the cohesive energy is too high.", "A label such as Rb1 counts that element's sites, in the structure's order.", "The formation energy is relative to bcc Rb, rhombohedral Bi, Cl₂ molecules and O₂ molecules.", "Our list of phases has no other structure of this formula, so none was compared.", "With spin–orbit coupling a gap in r²SCAN is usually too narrow, so it needn't be nearer the real one than the gap without."], "caution": "Some of these results are doubtful; see the notes after them.", "structure": {"cell": {"a": 8.044, "b": 10.397, "c": 11.652, "alpha": 94.92, "beta": 110.3, "gamma": 104.35}, "sites": [["Rb", "2i", 0.0674, 0.3861, 0.2912], ["Rb", "2i", 0.408, 0.0344, 0.2646], ["Bi", "2i", 0.244, 0.2808, 0.7812], ["Cl", "2i", 0.0502, 0.7067, 0.0834], ["Cl", "2i", 0.1304, 0.8015, 0.4545], ["Cl", "2i", 0.2079, 0.9668, 0.8701], ["Cl", "2i", 0.4058, 0.3043, 0.5649], ["Cl", "2i", 0.487, 0.3969, 0.1417], ["O", "2i", -0.0025, 0.1894, 0.8439], ["O", "2i", 0.0133, 0.1294, 0.5987], ["O", "2i", 0.0171, 0.9176, 0.7874], ["O", "2i", 0.0285, 0.2868, 0.0452], ["O", "2i", 0.0324, 0.4224, 0.8924], ["O", "2i", 0.0581, 0.6679, 0.3749], ["O", "2i", 0.152, 0.7914, 0.5801], ["O", "2i", 0.2297, 0.0179, 0.9934], ["O", "2i", 0.2476, 0.7424, 0.1294], ["O", "2i", 0.285, 0.3831, 0.5811], ["O", "2i", 0.3018, 0.877, 0.4496], ["O", "2i", 0.3036, 0.0825, 0.8204], ["O", "2i", 0.3029, 0.8678, 0.8665], ["O", "2i", 0.3118, 0.5605, 0.8185], ["O", "2i", 0.3246, 0.2237, 0.4422], ["O", "2i", 0.4059, 0.3186, 0.0153], ["O", "2i", 0.4142, 0.2138, 0.6577], ["O", "2i", 0.4129, 0.6096, 0.4102], ["O", "2i", 0.4307, 0.3157, 0.2224], ["O", "2i", 0.4279, 0.5183, 0.1433]], "relaxed_in": "r²SCAN", "before_relaxation": {"source": "a calculated one from the Materials Project", "space_group": "P-1", "cell": {"a": 8.298, "b": 10.692, "c": 11.83, "alpha": 94.93, "beta": 109.96, "gamma": 105.18}, "sites": [["Rb", "2i", 0.0695, 0.3878, 0.2907], ["Rb", "2i", 0.4057, 0.0341, 0.2631], ["Bi", "2i", 0.2439, 0.2809, 0.7792], ["Cl", "2i", 0.0484, 0.7038, 0.0847], ["Cl", "2i", 0.1263, 0.8004, 0.4546], ["Cl", "2i", 0.209, 0.9731, 0.8718], ["Cl", "2i", 0.4049, 0.3042, 0.5637], ["Cl", "2i", 0.4919, 0.3972, 0.1409], ["O", "2i", 0.0024, 0.1951, 0.844], ["O", "2i", 0.0158, 0.1332, 0.5986], ["O", "2i", 0.0216, 0.9196, 0.7915], ["O", "2i", 0.026, 0.29, 0.0429], ["O", "2i", 0.0311, 0.4243, 0.892], ["O", "2i", 0.0557, 0.6681, 0.3763], ["O", "2i", 0.1476, 0.7917, 0.5795], ["O", "2i", 0.2317, 0.0272, 0.9936], ["O", "2i", 0.2424, 0.7434, 0.1323], ["O", "2i", 0.2867, 0.3815, 0.578], ["O", "2i", 0.294, 0.8769, 0.4492], ["O", "2i", 0.3003, 0.0864, 0.8178], ["O", "2i", 0.3054, 0.8789, 0.8703], ["O", "2i", 0.3102, 0.5591, 0.8186], ["O", "2i", 0.3248, 0.2208, 0.4435], ["O", "2i", 0.4131, 0.3233, 0.014], ["O", "2i", 0.414, 0.2183, 0.6591], ["O", "2i", 0.4172, 0.6108, 0.4138], ["O", "2i", 0.4346, 0.3136, 0.2184], ["O", "2i", 0.4353, 0.5163, 0.1465]]}}, "values": {"formation_energy_eV_per_atom": -0.394, "energy_above_hull_meV_per_atom": 132, "cohesive_energy_eV_per_atom": 2.79, "band_gap_eV": 4.98, "gap_is_direct": true, "least_direct_gap_eV": 4.98, "density_g_per_cm3": 3.35, "volume_Å3_per_atom": 15.53, "magnetic_order": "none", "formation_energy_with_spin_orbit_eV_per_atom": -0.374, "band_gap_with_spin_orbit_eV": 3.8, "least_direct_gap_with_spin_orbit_eV": 3.8, "dimensions_of_bonding": 3, "is_polar": false, "nearest_neighbours_Å": {"Cl–O": 1.42, "Bi–O": 2.28, "Rb–O": 2.84}, "neighbours": {"Rb1": "11 O at 2.84 to 3.51 Å [1 more O at 3.89 Å]", "Rb2": "12 O at 2.95 to 3.43 Å", "Bi": "10 O at 2.28 to 3.03 Å", "Cl1, Cl2, Cl3, Cl4 and Cl5": "4 O at 1.42 to 1.53 Å", "O1, O12 and O17": "1 Cl at 1.49 to 1.53 Å, 1 Bi at 2.28 to 2.47 Å (Cl–O–Bi 106 to 131°) and 1 Rb at 3.24 to 3.29 Å", "O2 and O16": "1 Cl at 1.46 to 1.49 Å and 1 Bi at 2.38 to 2.53 Å (Cl–O–Bi 106 to 155°)", "O3 and O19": "1 Cl at 1.43 Å and 2 Rb (1 at 2.98 to 3.05 and 1 at 3.43 to 3.51 Å)", "O4, O8, O9 and O18": "1 Cl at 1.42 to 1.43 Å and 1 Rb at 2.84 to 3.03 Å", "O5, O10 and O14": "1 Cl at 1.44 to 1.46 Å, 1 Bi at 2.73 to 3.03 Å and 1 Rb at 3.08 to 3.23 Å", "O6": "1 Cl at 1.46 Å, 1 Bi at 2.69 Å (Cl–O–Bi 94°) and 1 Rb at 3.04 Å", "O7, O11, O13 and O15": "1 Cl at 1.43 Å and 2 Rb at 3.04 to 3.30 Å", "O20": "1 Cl at 1.46 Å and 1 Bi at 2.73 Å (Cl–O–Bi 102°)"}, "shortest_distances_of_other_pairs_Å": {"Bi–Cl": 3.15, "Rb–Cl": 3.71}, "lowest_mixture_of_other_formulas": [{"formula": "O2", "space_group": "C2/m", "share_of_atoms": 0.714, "formation_energy_eV_per_atom": -0.028, "structure_is_from": "the Materials Project"}, {"formula": "Rb2BiCl5", "space_group": "Pnma", "share_of_atoms": 0.286, "formation_energy_eV_per_atom": -1.771, "structure_is_from": "Alexandria"}], "energy_above_that_mixture_meV_per_atom": 132}, "measured": ["Measured: volume 15.50 Å³/atom (diffraction)."], "notes_on_the_results": {"notes": ["Through its 10 O, Bi shares edges with 4 Cl, and corners with 2 Cl. Through their 4 O, Cl1, Cl2 and Cl4 each share an edge with 1 Bi. Through its 4 O, Cl3 shares a corner with 1 Bi. Through its 4 O, Cl5 shares an edge with 1 Bi, and a corner with 1 Bi. That count leaves out Rb.", "The relaxed crystal is itself among the listed phases, one from the Materials Project, and the Materials Project or the COD lists a sample in its space group.", "No moments survive from a start with parallel spins.", "The band gap is direct, at the zone-boundary point k = (0.5, 0, 0). Here k is in the reciprocal axes of the conventional cell.", "Its band edges weren't searched for again with spin–orbit coupling, so its gap with that may be too wide.", "Without spin–orbit coupling, a wide gap in r²SCAN of an oxide of Bi is typically within about 10% of the measured edge of absorption."]}, "run_times": {"relaxation_and_ground_state": ["The learned potential PET-MAD, first guess at the structure, which DFT may not use (56 atoms): 46 s on 4 vCPUs (AMD EPYC).", "Our DFT code, r²SCAN single point, 3 runs (56 atoms): from 10 s (12 k-points) to 26 s (60 k-points) on 16 vCPUs (AMD EPYC), summing to 53 s.", "Our DFT code, r²SCAN relaxation (56 atoms, 12 k-points, 10 steps): 24 s on 16 vCPUs (AMD EPYC).", "Our DFT code, r²SCAN single point with band energies, 2 runs (56 atoms, 12 k-points): 37 s (bands at 52 k-points) and 43 s (bands at 78 k-points) on 16 vCPUs (AMD EPYC).", "Our DFT code, r²SCAN+SOC single point with band energies (56 atoms, 12 k-points, bands at 12 k-points): 1.8 min on 16 vCPUs (Intel Xeon).", "Together these used 73 vCPU-minutes."]}}